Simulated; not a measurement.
{"material": "amorphous SiO₂/largely crystalline HfO₂ with an oxide layer of 75% Rb and 25% Ge", "family": "dipole layers between amorphous silica and largely crystalline hafnia", "design": {"dopant": "Rb", "codopant": "Ge", "share": 25}, "added_cations_1e14_per_cm2": {"Ge": 1.81, "Rb": 5.44}, "method": "Learned potentials made this structure. NEP89 quenched the two films, and PET-MAD relaxed them, and then, with every mass set to 25 u, melted the middle of the stack at 5000 K, held it at 3200 K for 4.5 ps, cooled it to 1400 K in 9 ps and then to 100 K, and relaxed it. r²SCAN at 500 eV (PAW, Γ point, dipole correction) then relaxed it for up to 12 steps, towards 0.12 eV/Å. Atoms tagged 0 stayed where the potentials put them, and those tagged 2 moved as one body. The undoped stacks' and crystalline oxides' values were calculated beforehand in the DFT code, with the same PAW files. A threshold shift is the vacuum step of a blank, which is the same stack with a layer of HfO₂, less this stack's.", "check_against_measurements": "This method missed its check: for six elements, differences between mean shifts were 0.32 V off, where 0.25 was allowed and predicting no change gives 0.44. That supports a large change's direction, and not its size. The other quantities are unchecked. No measured shift was compared for Ge. No measured shift was compared for Rb.", "limits": "There is no silicon channel, gate metal or fixed charge, and the layer was put at the interface by hand. The potentials have no explicit long-range electrostatics. PET-MAD's energies favour large dipoles more than r²SCAN's do, so it probably exaggerates differences between layers. The slab's free faces can set its gap. The melt's height is fixed by an assumed volume for each oxide, which the added thickness mostly repeats.", "note": "This is one small glass. Its step scatters from glass to glass by 0.6 to 1.2 V, depending on the layer, so only the mean of many is a prediction. A state's shares are as the DFT code divides it among the atoms, and another division would give other shares.", "zero_of_the_shifts": "The blank only adds HfO₂ to HfO₂, which should shift nothing, yet its vacuum step lies 0.26 ± 0.05 V from that of the stack with no layer, for an unknown cause. So the zero of these shifts is unsure by about that much, and those from the blank were mostly more negative than the measured ones.", "threshold_shift_of_all_cells_V": {"mean": -1.638, "standard_error": 0.102, "cells": 123, "mean_from_the_stack_with_no_layer": -1.373}, "r2SCAN": {"vacuum_step_hafnia_less_silica_eV": 0.963, "slab_gap_eV": 3.214, "highest_filled_state_shares": {"O": 0.92, "Si": 0.0, "Hf": 0.06, "Rb": 0.02, "Ge": 0.0}, "lowest_empty_state_shares": {"O": 0.69, "Si": 0.22, "Hf": 0.01, "Rb": 0.07, "Ge": 0.02}, "threshold_shift_V": -2.359, "largest_force_left_eV_per_angstrom": 0.113, "dopants": {"Ge": {"effective_coordination_number": 4.39, "oxygen_bond_angstrom": 1.803, "share_of_its_oxygens_on_Si": 0.22, "share_of_its_oxygens_on_Hf": 0.78}, "Rb": {"effective_coordination_number": 4.57, "oxygen_bond_angstrom": 2.857, "share_of_its_oxygens_on_Si": 0.48, "share_of_its_oxygens_on_Hf": 0.52}}, "Si_O_Si_bridges": 46, "oxygens_on_one_Si": 4, "O_O_bonds": 0}, "structure_from_the_learned_potentials": {"cell_angstrom": [10.5, 10.5, 29.0], "elements": "O O Si O Si O O O O O Si Si O O O O O O O Si O O Si O O O O O Si O O O O Si O Si O Si O O Si O O O Si O O O Si O Si Si Si Si Si O O O O O O O O O Si Si Si Si O Si O Si O O O Hf O O O O O O O Hf Hf O O O O O Hf Hf O O O O O O Hf Hf O O Hf O Hf O O Hf Hf O Hf Hf O O Hf O Hf O O Hf O O O O O O Hf O Hf O O Hf O O O Hf O Hf Hf O O Hf Hf O Rb O Rb O Ge O Ge O Rb Rb O Rb Rb O O", "tags": "111011001000011111000100110010101011101010011011010000000011000001111111212212121112222111212211112111111221122112221222212122221122111211222112111111111111111", "positions_angstrom": [[2.111, 3.509, 11.772], [10.227, 4.714, 9.341], [2.191, 0.624, 9.321], [2.556, 7.418, 8.517], [1.397, 2.024, 11.751], [5.984, 3.168, 14.358], [2.048, 0.667, 7.69], [3.734, 3.728, 5.756], [1.708, 9.57, 9.63], [0.396, 8.59, 7.472], [4.088, 7.032, 8.166], [5.14, 9.681, 6.637], [4.251, 5.845, 7.079], [2.275, 0.989, 12.501], [5.195, 0.025, 11.852], [7.645, 1.654, 12.897], [0.144, 7.396, 9.745], [0.796, 5.722, 11.532], [7.866, 5.01, 7.367], [4.957, 4.532, 6.441], [5.914, 10.472, 7.839], [8.288, 10.464, 8.996], [1.022, 4.642, 8.33], [4.654, 8.32, 7.377], [6.311, 1.406, 9.946], [6.472, 8.962, 10.094], [7.579, 8.41, 7.668], [7.849, 2.363, 8.107], [9.045, 1.437, 12.075], [9.134, 9.117, 5.595], [10.397, 2.243, 12.483], [1.551, 3.405, 7.418], [7.096, 4.314, 9.729], [1.189, 8.236, 8.82], [6.996, 8.848, 12.819], [10.154, 5.983, 10.382], [4.689, 8.043, 11.781], [7.139, 3.821, 8.187], [3.419, 5.784, 11.616], [9.204, 5.132, 5.224], [2.161, 4.928, 11.056], [6.347, 9.361, 5.562], [3.873, 10.435, 5.964], [2.23, 4.884, 9.424], [5.922, 9.108, 11.627], [7.524, 7.031, 5.481], [6.109, 5.943, 11.613], [1.197, 1.625, 10.135], [2.306, 0.413, 6.106], [3.705, 1.026, 9.875], [7.704, 5.474, 5.819], [7.001, 9.549, 8.662], [0.225, 5.644, 5.612], [2.143, 3.384, 5.876], [7.676, 8.526, 6.042], [5.615, 3.677, 7.658], [6.231, 4.824, 5.412], [2.024, 1.841, 5.373], [4.847, 6.627, 9.506], [8.825, 1.933, 10.56], [0.423, 7.21, 5.156], [0.58, 5.734, 7.206], [1.295, 9.807, 5.44], [1.266, 4.502, 5.047], [0.193, 8.676, 5.88], [4.734, 6.577, 11.107], [7.371, 5.069, 11.115], [7.831, 1.444, 9.418], [8.679, 6.036, 11.008], [6.482, 2.865, 12.908], [5.196, 2.57, 11.874], [4.987, 1.296, 10.863], [9.193, 6.86, 22.118], [9.493, 7.735, 19.135], [7.443, 9.613, 23.892], [5.696, 8.324, 23.512], [4.225, 0.25, 20.299], [2.197, 4.34, 21.928], [0.52, 10.302, 17.012], [3.947, 1.93, 23.951], [3.783, 7.468, 16.815], [7.812, 7.769, 16.887], [5.774, 5.691, 18.309], [9.199, 3.081, 23.516], [0.444, 0.496, 22.418], [5.701, 4.332, 21.931], [0.449, 1.93, 23.945], [0.331, 7.585, 16.68], [0.15, 0.178, 20.098], [9.509, 8.272, 14.346], [9.194, 8.325, 23.51], [9.183, 4.058, 19.79], [3.94, 9.614, 23.886], [7.444, 7.172, 23.939], [5.701, 2.558, 18.096], [8.222, 10.307, 15.135], [1.957, 7.845, 18.751], [7.493, 5.51, 20.3], [7.445, 5.741, 22.412], [7.574, 6.76, 18.626], [7.5, 0.386, 20.371], [3.923, 5.419, 20.264], [3.698, 6.783, 18.653], [2.148, 2.145, 18.366], [2.238, 8.963, 16.748], [3.942, 7.174, 23.938], [3.945, 4.37, 23.884], [2.164, 3.9, 19.804], [4.076, 1.294, 18.597], [0.44, 9.616, 23.883], [3.943, 5.743, 22.412], [0.318, 1.272, 18.474], [3.983, 2.968, 19.921], [7.449, 1.928, 23.953], [3.945, 0.496, 22.424], [0.446, 4.371, 23.879], [5.651, 4.182, 19.758], [5.699, 9.583, 21.933], [2.196, 6.863, 22.114], [5.699, 3.078, 23.518], [2.198, 1.61, 22.13], [2.125, 5.194, 18.235], [5.694, 6.857, 22.122], [0.409, 5.462, 20.255], [2.192, 9.586, 21.928], [9.197, 4.335, 21.929], [2.198, 3.082, 23.514], [5.698, 1.607, 22.137], [8.984, 9.462, 19.889], [8.684, 10.352, 18.062], [9.196, 1.611, 22.132], [7.446, 0.493, 22.425], [0.364, 2.925, 19.942], [9.135, 2.431, 18.134], [7.394, 3.022, 19.974], [2.194, 8.326, 23.507], [7.128, 8.424, 19.799], [7.35, 1.448, 18.675], [0.444, 5.745, 22.406], [7.449, 4.369, 23.887], [9.189, 9.586, 21.932], [9.348, 8.984, 16.411], [0.5, 6.532, 18.458], [0.445, 7.175, 23.934], [1.554, 8.98, 12.401], [3.418, 0.043, 17.179], [3.526, 1.537, 14.706], [5.849, 10.48, 18.457], [5.591, 9.476, 19.994], [4.562, 8.136, 19.694], [8.48, 9.46, 13.616], [9.318, 10.341, 12.313], [1.126, 6.386, 14.435], [8.618, 2.671, 15.394], [2.353, 8.911, 14.892], [5.649, 5.712, 15.389], [5.61, 9.329, 15.843], [9.118, 5.34, 18.192], [7.512, 4.027, 12.321]]}, "structure_after_r2SCAN": {"cell_angstrom": [10.5, 10.5, 29.0], "elements": "O O Si O Si O O O O O Si Si O O O O O O O Si O O Si O O O O O Si O O O O Si O Si O Si O O Si O O O Si O O O Si O Si Si Si Si Si O O O O O O O O O Si Si Si Si O Si O Si O O O Hf O O O O O O O Hf Hf O O O O O Hf Hf O O O O O O Hf Hf O O Hf O Hf O O Hf Hf O Hf Hf O O Hf O Hf O O Hf O O O O O O Hf O Hf O O Hf O O O Hf O Hf Hf O O Hf Hf O Rb O Rb O Ge O Ge O Rb Rb O Rb Rb O O", "tags": "111011001000011111000100110010101011101010011011010000000011000001111111212212121112222111212211112111111221122112221222212122221122111211222112111111111111111", "positions_angstrom": [[2.117, 3.464, 11.767], [10.229, 4.695, 9.329], [2.213, 0.601, 9.325], [2.556, 7.418, 8.517], [1.437, 1.956, 11.772], [5.974, 2.95, 14.362], [2.048, 0.667, 7.69], [3.734, 3.728, 5.756], [1.709, 9.557, 9.629], [0.396, 8.59, 7.472], [4.088, 7.032, 8.166], [5.14, 9.681, 6.637], [4.251, 5.845, 7.079], [2.344, 0.929, 12.5], [5.22, -0.032, 11.83], [7.691, 1.57, 12.896], [0.144, 7.372, 9.73], [0.822, 5.678, 11.501], [7.866, 5.01, 7.367], [4.957, 4.532, 6.441], [5.914, 10.472, 7.839], [8.298, 10.456, 8.971], [1.022, 4.642, 8.33], [4.654, 8.32, 7.377], [6.336, 1.357, 9.934], [6.463, 8.922, 10.056], [7.579, 8.41, 7.668], [7.849, 2.363, 8.107], [9.085, 1.34, 12.083], [9.134, 9.117, 5.595], [10.439, 2.145, 12.496], [1.551, 3.405, 7.418], [7.106, 4.287, 9.736], [1.189, 8.236, 8.82], [7.03, 8.73, 12.726], [10.162, 5.958, 10.384], [4.682, 7.995, 11.739], [7.139, 3.821, 8.187], [3.45, 5.702, 11.586], [9.204, 5.132, 5.224], [2.175, 4.871, 11.035], [6.347, 9.361, 5.562], [3.873, 10.435, 5.964], [2.244, 4.856, 9.404], [5.927, 9.046, 11.598], [7.524, 7.031, 5.481], [6.12, 5.899, 11.605], [1.234, 1.602, 10.145], [2.306, 0.413, 6.106], [3.738, 0.98, 9.847], [7.704, 5.474, 5.819], [7.001, 9.549, 8.662], [0.225, 5.644, 5.612], [2.143, 3.384, 5.876], [7.676, 8.526, 6.042], [5.615, 3.677, 7.658], [6.231, 4.824, 5.412], [2.024, 1.841, 5.373], [4.852, 6.589, 9.488], [8.859, 1.887, 10.572], [0.423, 7.21, 5.156], [0.58, 5.734, 7.206], [1.295, 9.807, 5.44], [1.266, 4.502, 5.047], [0.193, 8.676, 5.88], [4.747, 6.527, 11.092], [7.383, 5.009, 11.144], [7.858, 1.434, 9.422], [8.693, 5.974, 11.024], [6.506, 2.743, 12.914], [5.233, 2.518, 11.848], [5.011, 1.244, 10.854], [9.247, 6.007, 21.874], [9.56, 6.91, 18.903], [7.498, 8.76, 23.647], [5.75, 7.471, 23.267], [4.281, -0.597, 20.058], [2.252, 3.487, 21.684], [0.614, 9.517, 16.804], [4.001, 1.077, 23.706], [3.803, 6.66, 16.527], [7.881, 7.022, 16.63], [5.85, 4.893, 18.032], [9.254, 2.228, 23.272], [0.499, -0.357, 22.173], [5.755, 3.479, 21.687], [0.503, 1.077, 23.7], [0.36, 6.825, 16.402], [0.224, -0.644, 19.872], [9.575, 7.956, 14.084], [9.248, 7.472, 23.266], [9.251, 3.243, 19.549], [3.995, 8.761, 23.641], [7.499, 6.319, 23.694], [5.769, 1.744, 17.848], [8.262, 9.896, 15.139], [2.018, 7.033, 18.483], [7.555, 4.685, 20.028], [7.499, 4.888, 22.167], [7.637, 5.961, 18.378], [7.55, -0.454, 20.119], [3.976, 4.605, 19.987], [3.759, 5.962, 18.376], [2.221, 1.366, 18.14], [2.317, 8.226, 16.535], [3.996, 6.321, 23.693], [3.999, 3.516, 23.639], [2.23, 3.092, 19.56], [4.155, 0.5, 18.406], [0.495, 8.762, 23.638], [3.998, 4.89, 22.167], [0.388, 0.484, 18.281], [4.059, 2.154, 19.704], [7.503, 1.075, 23.708], [4.0, -0.357, 22.179], [0.501, 3.518, 23.635], [5.722, 3.373, 19.505], [5.753, 8.73, 21.689], [2.25, 6.009, 21.869], [5.754, 2.225, 23.274], [2.252, 0.757, 21.885], [2.17, 4.381, 17.96], [5.749, 6.003, 21.877], [0.459, 4.647, 19.978], [2.247, 8.733, 21.683], [9.252, 3.482, 21.684], [2.252, 2.229, 23.27], [5.752, 0.754, 21.892], [9.06, 8.635, 19.671], [8.792, 9.556, 17.861], [9.25, 0.758, 21.888], [7.501, -0.36, 22.18], [0.434, 2.109, 19.728], [9.213, 1.642, 17.926], [7.454, 2.199, 19.73], [2.248, 7.473, 23.263], [7.207, 7.6, 19.556], [7.425, 0.634, 18.432], [0.498, 4.892, 22.162], [7.504, 3.516, 23.642], [9.243, 8.732, 21.687], [9.422, 8.293, 16.215], [0.557, 5.734, 18.184], [0.5, 6.322, 23.689], [1.463, 8.853, 12.442], [3.49, -0.707, 16.951], [3.63, 1.25, 14.804], [5.922, 9.676, 18.22], [5.678, 8.66, 19.755], [4.663, 7.332, 19.342], [8.543, 9.249, 13.551], [9.344, 10.242, 12.286], [1.648, 5.686, 14.331], [8.565, 2.81, 15.569], [2.502, 8.219, 14.676], [5.831, 5.494, 15.115], [5.643, 8.747, 15.628], [9.171, 4.523, 17.901], [7.492, 3.964, 12.35]]}, "run_times": ["melt and quench of 2 cells with the learned potential PET-MAD, 64 runs (159 atoms): 2,054 to 6,371 s each on 4 vCPUs (AMD EPYC, Intel Xeon).", "r²SCAN relaxation, 125 runs (159 atoms): 105 to 773 s each on 16 vCPUs (AMD EPYC, Intel Xeon).", "HSE06 single point, 4 runs (159 atoms): 440 to 1,208 s each on 16 vCPUs (AMD EPYC, Intel Xeon)."]}